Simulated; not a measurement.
{"formula": "AgGaTe3", "space_group": "C2/c", "property": "spin–orbit splittings at the band edges", "method": {"name": "r²SCAN with spin–orbit coupling", "program": "dft", "known_error": "In our tests on 11 semiconductors with no atom heavier than tellurium, r²SCAN's split-off energies were typically 5% under the measured ones (in Carrier and Wei, arXiv:cond-mat/0403409), while its gaps are usually too narrow, and its spin splittings have had only one test against measurement (Sakano et al., arXiv:1205.3005)."}, "notes": ["The bands, and so the gap, were made self-consistent with spin–orbit coupling, with no atom moved.", "The crystal has an inversion, which with time reversal keeps every level twofold, so no band's spins are split.", "Coordinates of k are in the reciprocal axes of the conventional cell.", "The remaining notes are on the crystal's structure and ground state.", "r²SCAN+rVV10 puts Cu's and Ag's filled d levels too high, so such a compound's gap is typically 0.6 to 1.1 eV too narrow, and can close."], "caution": "The crystal's structure or ground state is in some doubt; see the notes after the results.", "structure": {"cell": {"a": 11.852, "b": 13.356, "c": 7.411, "beta": 103.7}, "sites": [["Ag", "8f", 0.1329, 0.1535, 0.2988], ["Ga", "4e", 0, 0.498, 0.25], ["Ga", "4e", 0, 0.8349, 0.25], ["Te", "8f", 0.1149, 0.2853, 0.5688], ["Te", "8f", 0.1212, 0.3885, 0.0395], ["Te", "8f", 0.1368, 0.0461, 0.9883]], "relaxed_in": "r²SCAN+rVV10", "starting_structure": "a calculated one from the Alexandria database"}, "values": {"r²SCAN_gap_without_the_coupling_eV": 0.11, "r²SCAN_gap_with_the_coupling_eV": 0.12, "valence_top_at": "zone-boundary point k = (0, 1, 0)", "conduction_bottom_at": "near k = (0.97, 0, −0.45)", "valence_spin_splitting_meV": 0, "valence_spin_splitting_coefficient_α_eV_Å": 0, "conduction_spin_splitting_meV": 0, "conduction_spin_splitting_coefficient_α_eV_Å": 0}, "ground_state": {"method": "r²SCAN+rVV10", "program": "dft", "energy_above_hull_meV_per_atom": 88, "magnetic_order": "none"}, "notes_on_the_results": {"notes": ["Without the coupling, neither edge is a threefold level that lies clear of the other bands, so no split-off energy is given.", "The remaining notes are on the crystal's structure and ground state.", "The ground state's band edges weren't searched for again with spin–orbit coupling, so its gap with that may be too wide."]}, "run_times": {"this_property": ["r²SCAN single point (20 atoms, 24 k-points): 28 s on 4 vCPUs (Intel Xeon).", "r²SCAN single point (20 atoms, 75 k-points): 22 s on 16 vCPUs (Intel Xeon).", "r²SCAN single point with band energies, 3 runs (20 atoms, 48 k-points): from 28 s (bands at 42 k-points) to 45 s (bands at 88 k-points) on 16 vCPUs (Intel Xeon), summing to 1.9 min.", "r²SCAN+SOC single point with band energies (20 atoms, 30 k-points, with a search for the band edges over many further k-points): 37 s on 16 vCPUs (AMD EPYC).", "Together these used 49 vCPU-minutes."]}}